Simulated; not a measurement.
{"property": "how strain changes a point defect's energies", "host": "C11b MoSi2", "formula": "MoSi2", "defect": "Cd on a site of Mo", "symbol": "Cd_Mo", "method": "Plane-wave PAW DFT, in a supercell of 108 sites with 6×6×4 k-points, Methfessel–Paxton smearing of 0.2 eV and the defect's own symmetry, at 0 K and without vibrations, dispersion or spin–orbit coupling. It started on that site and was rattled and relaxed, and no other site was searched. PBEsol relaxed the atoms to 0.005 eV/Å without strain, and to 0.01 at each strain of the series. r²SCAN and RPBE each moved the atoms again, without strain. Each method has its own lattice and elastic constants, and its cutoff's middle is 390 eV in PBEsol, 450 eV in r²SCAN and 390 eV in RPBE. Each relaxed cell was searched for lower electronic states of that symmetry. A strained one starts from the unstrained structure and magnetic order, so another form may come lower under strain. Dipoles come from the stress less the perfect supercell's, averaged over the defect's own symmetry.", "known_error": "On about 4×4×4 k-points the main method (PBEsol, or RPBE in Fe, Co and Ni) missed 63 measured volumes of solutes and vacancies in elemental metals by just over 25% of their mean size on average, with every clear sign right, which narrowly fails a mark that was set beforehand. It was worst in iron and for both vacancies that were checked, whose contractions came out about twice the measured ones. No compound was checked. The series' departures from straight lines depend on the k-mesh, and are unsure.", "definitions": "Strain and stress are positive in tension. The conventional cell's a lies along x and its b in the plane of x and y, and tensors are listed as xx, yy, zz, yz, xz and xy. The elastic dipole is minus the formation energy's slope in the strain, with the atoms' chemical potentials fixed. The relaxation volume is that energy's slope in the pressure, where 1 Å³ is 6.24 meV/GPa. It's the crystal's change of volume at a fixed number of sites. An atom's listed neighbours are only its nearest, and may leave out bonds that are over about a tenth longer. Under biaxial strain the crystal is a film on the named plane with a free face, and under uniaxial stress a bar along the named direction with free sides, both by linear elasticity.", "notes": ["In this host the slopes under biaxial strain or uniaxial stress may depend on the k-mesh. In three of eight repeats on a finer k-mesh in non-cubic metals, a single defect's slope under biaxial strain or uniaxial stress moved by 12 to 17%, while its volume held."], "host_crystal": {"space_group": "I4/mmm", "a_b_c_Å": {"PBEsol": [3.19, 3.19, 7.82], "r²SCAN": [3.202, 3.202, 7.818], "RPBE": [3.231, 3.231, 7.904]}, "volume_per_atom_Å3": {"PBEsol": 13.27, "r²SCAN": 13.36, "RPBE": 13.75}, "bulk_modulus_GPa": {"PBEsol": 219, "r²SCAN": 218, "RPBE": 198}, "elastic_constants_in_PBEsol_GPa": {"C11": 416, "C12": 121, "C13": 95, "C33": 523, "C44": 206, "C66": 201}}, "structure_in_PBEsol": {"point_group_within_0.04_Å": "4/mmm", "in_words": "One Cd has 10 Si at 2.71 to 2.72 Å, and lies on a site of Mo, which in the perfect crystal has 10 neighbours at a mean 2.60 Å.", "nearest_atoms_Å": ["Cd 0.00 0.00 0.00", "Si 0.00 0.00 2.72", "Si 1.68 -1.68 -1.32", "Si 1.68 -1.68 1.32", "Si -1.68 1.68 -1.32", "Si -1.68 1.68 1.32", "Si -1.68 -1.68 -1.32", "Si -1.68 -1.68 1.32", "Si 0.00 0.00 -2.72", "Si 1.68 1.68 -1.32", "Si 1.68 1.68 1.32"]}, "Bader_charges_and_volumes_in_PBEsol": "Cd +0.03 e and 15.2 Å³; the perfect host's Mo +0.04 e and 14.7 Å³; the perfect host's Si -0.02 e and 12.6 Å³", "elastic_dipole_eV": {"PBEsol": [14.0, 14.0, 7.9, 0.0, 0.0, 0.0], "r²SCAN": [14.8, 14.8, 8.1, 0.0, 0.0, 0.0], "RPBE": [14.4, 14.4, 8.7, 0.0, 0.0, 0.0]}, "relaxation_volume_Å3": {"PBEsol": 9.0, "r²SCAN": 9.5, "RPBE": 10.3}, "slopes_of_the_formation_energy": {"meV_per_%_of_biaxial_strain": {"(0 0 1)": {"PBEsol": -252, "r²SCAN": -267, "RPBE": -257}}, "meV_per_%_of_strain_under_uniaxial_stress": {"[1 0 0]": {"PBEsol": -93, "r²SCAN": -102, "RPBE": -97}}}, "agreement_of_the_methods": "Each of the defect's volumes and slopes has 3 methods. Of the 3 that aren't close to zero, they agree on every sign, and their range is a median 8% of the largest size.", "series_in_PBEsol": {"hydrostatic_pressure": {"volume_change_%": [-1.5, 0.0, 1.5], "pressure_GPa": [3.39, 0.0, -3.16], "defect": {"change_in_formation_energy_meV": [184, 0, -185], "mean_distance_from_Cd_to_its_10_nearest_Si_Å": [2.697, 2.713, 2.73]}}, "biaxial_strain_on_(0 0 1)": {"strain_%": [-2.0, -1.0, 0.0, 1.0, 2.0], "stress_GPa": [-10.84, -5.22, 0.0, 4.82, 9.27], "volume_change_per_unit_strain": 1.64, "defect": {"change_in_formation_energy_meV": [466, 243, 0, -262, -544], "mean_distance_from_Cd_to_its_10_nearest_Si_Å": [2.684, 2.698, 2.713, 2.729, 2.745]}}, "uniaxial_stress_along_[1 0 0]": {"strain_%": [-1.0, 0.0, 1.0], "stress_GPa": [-3.78, 0.0, 3.65], "volume_change_per_unit_strain": 0.61, "defect": {"change_in_formation_energy_meV": [84, 0, -103], "mean_distance_from_Cd_to_its_10_nearest_Si_Å": [2.708, 2.713, 2.719]}}}, "run_times": ["PBEsol relaxation, in the DFT code (108 atoms): 13 s on 32 vCPUs (AMD EPYC).", "PBEsol relaxation and search for lower states of the perfect supercell, in the DFT code (108 atoms): 67 s on 32 vCPUs (AMD EPYC).", "PBEsol relaxation and search for lower states, in the DFT code (108 atoms): 99 s on 32 vCPUs (AMD EPYC).", "PBEsol relaxations and searches for lower states under strain of the perfect supercell, in the DFT code, 3 runs (108 atoms): 133 to 243 s each on 32 vCPUs (AMD EPYC).", "PBEsol relaxations and searches for lower states under strain, in the DFT code, 3 runs (108 atoms): 234 to 1,116 s each on 32 vCPUs (AMD EPYC, Intel Xeon).", "r²SCAN relaxation and search for lower states of the perfect supercell, in the DFT code (108 atoms): 162 s on 32 vCPUs (AMD EPYC).", "r²SCAN relaxation and search for lower states, in the DFT code (108 atoms): 267 s on 32 vCPUs (AMD EPYC).", "RPBE relaxation and search for lower states of the perfect supercell, in the DFT code (108 atoms): 75 s on 32 vCPUs (AMD EPYC).", "RPBE relaxation and search for lower states, in the DFT code (108 atoms): 131 s on 32 vCPUs (Intel Xeon)."]}